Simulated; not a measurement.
{"formula": "ScTi2Co2", "space_group": "I4/mmm", "property": "optical response and colour of a metal", "method": {"name": "r²SCAN", "program": "dft", "known_error": "In our tests on 21 metals, its reflectance near 633 nm missed the measured one by 4 percentage points in the median, but by 19 to 28 in copper, TiN and AuAl₂, and in an earlier test by 38 in VN."}, "notes": ["The spectrum is that of independent particles, without local fields or spin–orbit coupling. The free electrons' damping isn't calculated, but taken as 0.1 eV. The transitions between bands are smeared by 0.1 eV, and their lifetimes, which would smooth peaks and dips, are left out.", "A reflectance is a flat surface's at normal incidence, and the colour is that of its mirror reflection in daylight. They and ε are means over polarisations. The film is free-standing and has that mean ε, and the sunlight is AM1.5G. The sphere is far smaller than the wavelength, and a value for a range is a mean over photon energy. The dip is the lowest clear local minimum from 390 to 750 nm, and its place is only rough.", "The lowest plasmon is taken as the first energy at which ε₁ rises through zero with an ε₂ under 2, or under 5 if that zero is sharp. The strongest peak of energy loss can lie far higher. Over 8 eV ε₁ often grazes zero, so the plasmon can be many eV wide, and another zero could have counted. Its energy hasn't been tested against measurement.", "The remaining notes are on the crystal's structure and ground state.", "r²SCAN puts the magnetic metals Cr, Fe and Co too low in energy beside many of their compounds, so one that has been made can seem unstable, most of all where that element is among its competing phases."], "values": {"unscreened_plasma_energy_of_free_electrons_eV": 3.43, "least_unscreened_plasma_energy_over_polarisations_eV": 3.29, "polarisation_of_plasmon_and_onset": "along c", "lowest_plasmon_eV": 13.02, "interband_onset_eV": null, "reflectance_percent": {"450 nm": 53, "550 nm": 53, "633 nm": 53, "650 nm": 53}, "permittivity_at_633_nm": {"ε1": 7.0, "ε2": 22}, "dip_in_reflectance": {"wavelength_nm": 480, "reflectance_percent": 50}, "interband_ε2": {"0.5 eV": 43, "0.75 eV": 36, "1 eV": 27, "1.25 eV": 24, "1.5 eV": 24, "2 eV": 22, "3 eV": 18, "5 eV": 8.7}, "colour_CIELAB": {"L*": 78, "a*": 0, "b*": 1, "C*": 1}, "sunlight_absorbed_by_an_opaque_piece_percent": 45, "daylight_through_a_10_nm_film_percent": 20, "width_of_hyperbolic_range_eV": 0.0, "absorption_of_a_small_sphere_in_water_um2_per_um3": {"400 to 700 nm": 11, "700 to 1350 nm": 4.5}, "mean_interband_ε2_from_800_to_2500_nm": 30}, "structure": {"cell": {"a": 4.07, "c": 9.526}, "sites": [["Sc", "2a", 0, 0, 0], ["Ti", "4d", 0, 0.5, 0.25], ["Co", "4e", 0, 0, 0.3874]], "relaxed_in": "r²SCAN", "starting_structure": "a calculated one from the Alexandria database"}, "ground_state": {"method": "r²SCAN", "program": "dft", "energy_above_hull_meV_per_atom": 159, "magnetic_order": "none"}, "notes_on_the_results": {"notes": ["The free electrons' plasma energy is 3.43 eV (3.3 across c and 3.7 along c). The plasmon is given for light polarised along c, where the crystal conducts best. That polarisation's ε₁ first rises through zero at 1.34 eV, but with an ε₂ of 27 that is too damped to count as a plasmon. The lowest zero that is sharp, or has little loss, is the plasmon at 13.02 eV.", "For light polarised along c, the ε₂ of the transitions between bands is already over 1 at 0.3 eV, the lowest energy that is looked at, so no onset is given. A clear window, in which it stays under 1 just above the plasmon, is looked for only where the plasmon lies under 5 eV.", "At 633 nm, by axis, ε is 13 + 21i across c and −4.9 + 24i along c. Depending on the polarisation, it reflects 49% across c and 61% along c, a contrast of 11 points by the unrounded values.", "The absorption of a small sphere of it in water has no strong, clear peak between 0.5 and 5 eV, but rises to 57 μm² per μm³ by 5 eV. The sphere's plasmon needs ε₁ near −3.5 and a small ε₂.", "From 0.63 eV to 1.34 eV, ε₁ is negative for one polarisation and positive for another, and that is the widest of several such stretches. But to count as hyperbolic it has to be larger in size than ε₂ in both, and no such range is 0.05 eV wide. Within that stretch it comes nearest at 1.00 eV, where ε is 11 + 22i across c and −12 + 41i along c."]}, "run_times": {"this_property": ["r²SCAN single point with independent-particle optics (5 atoms, 864 k-points, 85 bands, k·p interpolation between the k-points): 49 s on 4 vCPUs (AMD EPYC)."]}}